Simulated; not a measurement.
{"formula": "CaAl2SiN4", "space_group": "Pmn2_1", "property": "lattice thermal conductivity", "of": {"temperature_K": 300}, "method": {"name": "the phonons' Boltzmann equation with three-phonon, four-phonon and isotope scattering, and wave-like tunnelling between branches, on forces from r²SCAN", "program": "The DFT code, phono3py 4.13 and FourPhonon 1.3, with our own scripts for the force constants", "known_error": "In our test of r²SCAN near 300 K on 44 crystals that are bonded in three dimensions, it lay typically 13% above single crystals' measured values and 50% above polycrystals', and one in ten was off by a factor of 2."}, "notes": ["The conductivity is a mean over directions, for the perfect lattice as it is at 0 K, whether or not that survives to this temperature.", "The force constants were fitted to the forces in 86 randomly displaced supercells, with Born charges found by perturbation theory with r²SCAN.", "The strongest bonds set the cubic forces' share, which says little of a loosely held atom.", "The carriers' medians are weighted by the heat that each mode carries, and that of the free path needn't be the product of the other two. These medians follow whichever modes still carry the heat, so more scattering can raise them.", "Branches are counted from the lowest at each wavevector.", "The phonons' mesh has 441 wavevectors, and a listed mode's share of the heat is that of all its equivalent wavevectors together. The modes nearest Γ also stand for the longer waves that the mesh misses, so their shares, and those of the lowest frequencies, depend on the mesh.", "Tunnelling between branches is in the conductivity, and is left out of the shares of the heat and of the medians.", "The grains' walls are taken to scatter every phonon. The values by axis within one grain include tunnelling.", "The crystal is taken as perfectly ordered, and any mixing of its elements on one kind of site, as in a solid solution, would usually lower the conductivity, and greatly if their masses differ widely.", "An element's sites are numbered in the order in which the structure lists them.", "Wavevectors q are in the reciprocal axes of the conventional cell.", "The remaining notes are on the crystal's structure and ground state.", "The gap in r²SCAN is typically 20 to 30% too narrow, by our tests."], "structure": {"cell": {"a": 6.695, "b": 5.359, "c": 5.097}, "sites": [["Ca", "2a", 0, 0.17, 0], ["Al", "4b", 0.2487, 0.3364, 0.4801], ["Si", "2a", 0, 0.8059, 0.4777], ["N", "2a", 0, 0.1369, 0.5259], ["N", "2a", 0, 0.7546, 0.1369], ["N", "4b", 0.2034, 0.656, 0.6167]], "relaxed_in": "r²SCAN", "starting_structure": "a calculated one from the Alexandria database"}, "values": {"conductivity_W_per_m_K": 32, "conductivity_by_axis_W_per_m_K": {"a": 37, "b": 24, "c": 37}, "isotopically_pure_conductivity_W_per_m_K": 33, "conductivity_in_100_nm_grains_W_per_m_K": 14, "conductivity_by_axis_within_one_100_nm_grain_W_per_m_K": {"a": 15, "b": 10, "c": 16}, "frequency_below_which_heat_is_carried_in_100_nm_grains_cm-1": {"50%": 149, "90%": 382}, "percent_of_heat_by_the_lowest_three_branches_in_100_nm_grains": 56, "lattice_thermal_diffusivity_mm2_per_s": 14, "isochoric_heat_capacity_MJ_per_m3_K": 2.3, "heat_carriers": {"median_free_path_nm": 180, "median_speed_km_per_s": 5.3, "median_lifetime_ps": 30, "percent_of_heat_capacity_that_carries_half_the_heat": 0.65}, "frequency_below_which_heat_is_carried_cm-1": {"50%": 97, "90%": 307}, "percent_of_heat_by_frequency_cm-1": {"0 to 50": 16, "50 to 100": 35, "100 to 150": 24, "150 to 200": 6, "200 to 250": 3, "250 to 300": 5, "300 to 350": 3, "350 to 400": 4, "over 400": 3}, "percent_of_heat_by_branch": {"1": 27, "2": 30, "3": 22, "4": 1, "5": 2, "6": 1, "7 to 48": 17}, "modes_that_carry_the_most_heat": [{"branch": 2, "at": "q = (1/7, 0, 0)", "equivalent_wavevectors": 2, "frequency_cm-1": 44, "speed_km_per_s": 6.1, "lifetime_ps": 220, "percent_of_heat": 4.3}, {"branch": 2, "at": "q = (0, 0, 1/9)", "equivalent_wavevectors": 2, "frequency_cm-1": 43, "speed_km_per_s": 5.8, "lifetime_ps": 230, "percent_of_heat": 4.2}, {"branch": 3, "at": "q = (1/7, 0, 1/9)", "equivalent_wavevectors": 4, "frequency_cm-1": 103, "speed_km_per_s": 9.9, "lifetime_ps": 35, "percent_of_heat": 3.2}, {"branch": 2, "at": "q = (1/7, 1/7, 0)", "equivalent_wavevectors": 4, "frequency_cm-1": 61, "speed_km_per_s": 5.4, "lifetime_ps": 94, "percent_of_heat": 3.0}, {"branch": 3, "at": "q = (1/7, 0, 0)", "equivalent_wavevectors": 2, "frequency_cm-1": 69, "speed_km_per_s": 9.5, "lifetime_ps": 62, "percent_of_heat": 2.9}, {"branch": 3, "at": "q = (1/7, 1/7, 1/9)", "equivalent_wavevectors": 8, "frequency_cm-1": 129, "speed_km_per_s": 8.9, "lifetime_ps": 19, "percent_of_heat": 2.7}, {"branch": 3, "at": "q = (0, 0, 1/9)", "equivalent_wavevectors": 2, "frequency_cm-1": 80, "speed_km_per_s": 11, "lifetime_ps": 40, "percent_of_heat": 2.5}, {"branch": 1, "at": "q = (1/7, 0, 0)", "equivalent_wavevectors": 2, "frequency_cm-1": 42, "speed_km_per_s": 5.9, "lifetime_ps": 140, "percent_of_heat": 2.5}], "heat_capacity_weighted_anharmonic_linewidth_percent_of_frequency": 0.52, "cubic_forces_at_classical_thermal_displacements_percent_of_harmonic": 13, "four_phonon_percent_of_heat_carrying_phonons_scattering": 2, "tunnelling_percent_of_conductivity": 1}, "ground_state": {"method": "r²SCAN", "program": "dft", "energy_above_hull_meV_per_atom": 91, "magnetic_order": "none"}, "notes_on_the_results": {"notes": ["The conductivity would be 2% higher without four-phonon scattering, and 1% lower in the relaxation-time approximation.", "Our own correction for the longest sound waves, which phono3py's mesh samples poorly, gives 18% of the conductivity.", "By the fitted force constants, the lowest optical mode at Γ is 179 cm⁻¹, moving the atoms mostly along b, with 71% of its kinetic energy on Ca, 14% on N and 14% on Al; and the lowest mode of the waves that double the cell, at q = (0, 1/2, 0), is 106 cm⁻¹, moving the atoms mostly along a, with 39% of its kinetic energy on Ca, 29% on Al and 29% on N (19% on N3). A mode can be low because its atoms are heavy, so these shares needn't show which atom is held most loosely.", "A separate calculation of its harmonic spectrum, by frozen waves, found no imaginary mode at its own wavevectors."]}, "run_times": {"this_property": ["Drawing of randomly displaced supercells: 2 s on 4 vCPUs (AMD EPYC).", "r²SCAN single point, 28 runs: from 6 s (48 atoms, 6 k-points) to 15 s (48 atoms, 2×2×2 k-mesh) on 4 vCPUs, summing to 4.6 min.", "r²SCAN single point, 62 runs: from 4 s (48 atoms, 12 k-points) to 18 s (80 atoms, 4 k-points) on 16 vCPUs, summing to 7.8 min.", "r²SCAN DFPT permittivity and Born charges with their ground state (16 atoms, 54 k-points, further k-points of its own for the field's response): 9 s on 16 vCPUs (Intel Xeon).", "phono3py and FourPhonon, phonon Boltzmann transport with three-phonon scattering and randomly sampled four-phonon processes, after a fit of force constants to given forces (16 atoms, 441 three-phonon q-points): 3.3 min on 16 vCPUs (Intel Xeon).", "Together these used 3.3 vCPU-hours."]}}